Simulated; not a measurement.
{"formula": "La2MnIr4Si3", "space_group": "P-4m2", "property": "plasma frequency and Fermi velocity", "method": {"name": "r²SCAN", "program": "The DFT code and BoltzTraP2 26.3.1", "known_error": "In our tests on 28 metals, its plasma frequencies missed the measured ones by 13% in the median and were mostly too high, most of all in the magnets Fe and FeSn, at 1.7 and 2.6 times the measured."}, "notes": ["BoltzTraP2 interpolated the bands from 1066 irreducible k-points. The sums over the Fermi surface are at 300 K, without spin–orbit coupling. The plasma frequency is Drude's, unscreened. All electrons are taken to have one mean free path λ, which isn't calculated. Correlations that make electrons heavier are left out.", "These are the figures of the magnetic order that is given, and can change much with that order.", "The remaining notes are on the crystal's structure and ground state.", "r²SCAN can give a metal moments that are too large, or that the real one lacks, and can choose the wrong order."], "structure": {"cell": {"a": 4.177, "c": 10.203}, "sites": [["La", "2g", 0, 0.5, 0.2488], ["Mn", "1a", 0, 0, 0], ["Ir", "1c", 0.5, 0.5, 0.5], ["Ir", "1d", 0, 0, 0.5], ["Ir", "2g", 0, 0.5, 0.866], ["Si", "1b", 0.5, 0.5, 0], ["Si", "2g", 0, 0.5, 0.6242]], "relaxed_in": "r²SCAN", "starting_structure": "a calculated one from the Alexandria database"}, "values": {"plasma_frequency_eV": 2.23, "rms_fermi_velocity_1e5_m_per_s": 2.49, "resistivity_times_mean_free_path_1e-16_ohm_m2": 28.3, "lowest_plasma_frequency_eV": 1.79, "highest_plasma_frequency_eV": 2.42, "resistivity_times_mean_free_path_along_best_axis_1e-16_ohm_m2": 25.5, "resistivity_times_mean_free_path_along_worst_axis_1e-16_ohm_m2": 36.2}, "ground_state": {"method": "r²SCAN", "program": "dft", "energy_above_hull_meV_per_atom": 0, "magnetic_order": "antiferromagnetic"}, "notes_on_the_results": {"notes": ["The plasma frequency is 2.42 eV in the ab plane and 1.79 along c, with a root mean square of 2.23. On their own k-mesh, these sums have 0.54 states per eV and atom at the Fermi level.", "The resistivity times λ is 25.5 × 10⁻¹⁶ Ω m² in the ab plane and 36.2 along c, with a harmonic mean of 28.3."]}, "run_times": {"this_property": ["r²SCAN single point with band energies, 11 runs (20 atoms, 243 k-points, spin-polarised): from 41 s (bands at 30 k-points) to 4.3 min (bands at 387 k-points) on 16 vCPUs, summing to 31 min.", "BoltzTraP2, band interpolation and Boltzmann transport, 5 runs (20 atoms, 14 bands): from 4 s (30 irreducible k-points) to 14 s (1,066 irreducible k-points) on 4 vCPUs (AMD EPYC), summing to 31 s.", "Together these used 8.2 vCPU-hours."]}}